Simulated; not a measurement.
{"formula": "Sc6Ir5Zn", "space_group": "Immm", "property": "Bader charges", "method": {"name": "r²SCAN, with Bader's analysis of the density", "program": "our DFT code", "known_error": "In our tests on over 100 crystals, our DFT code's and VASP's mean charges of an element differed by 0.01 e in the median, and by about 0.3 e at most, in perchlorates, where our DFT code's match a calculation with all the electrons."}, "notes": ["Sites are numbered by element in the order of the structure's list, and are given only where an element's atoms differ by 0.05 e or more.", "A Bader charge is not an oxidation state: in a salt it's usually smaller, and in an alloy it also counts how the atoms share the space.", "Our own script averages the atoms' charges, and gives any maximum of the density on a bond between two like atoms of a non-metal or metalloid to those atoms.", "Electrons between the atoms, as in an electride, count as an atom's unless the density has a maximum there.", "The values leave out spin–orbit coupling."], "structure": {"cell": {"a": 4.58, "b": 6.389, "c": 13.775}, "sites": [["Sc", "4g", 0, 0.2465, 0], ["Sc", "8l", 0, 0.2514, 0.3317], ["Ir", "2b", 0, 0.5, 0.5], ["Ir", "4i", 0, 0, 0.1663], ["Ir", "4j", 0.5, 0, 0.3346], ["Zn", "2c", 0.5, 0.5, 0]], "relaxed_in": "r²SCAN", "starting_structure": "a calculated one from the Alexandria database"}, "values": {"mean_charges_e": {"Sc": 1.61, "Ir": -1.82, "Zn": -0.57}, "charges_of_unlike_sites_e": {"Ir1": -1.93, "Ir2": -1.67, "Ir3": -1.91}, "mean_basin_volumes_Å3": {"Sc": 9.8, "Ir": 25.0, "Zn": 17.6}}, "ground_state": {"method": "r²SCAN", "program": "our DFT code", "energy_above_hull_meV_per_atom": 7, "magnetic_order": "none"}, "run_times": {"this_property": ["Our DFT code, r²SCAN single point with Bader charges (12 atoms, 480 k-points): 18 s on 16 vCPUs (AMD EPYC)."]}}